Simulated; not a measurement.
{"formula": "Nb2V3Mo2", "space_group": "R-3m", "property": "Bader charges", "method": {"name": "r²SCAN, with Bader's analysis of the density", "program": "our DFT code", "known_error": "In our tests on over 100 crystals, our DFT code's and VASP's mean charges of an element differed by 0.01 e in the median, and by about 0.3 e at most, in perchlorates, where our DFT code's match a calculation with all the electrons."}, "notes": ["Sites are numbered by element in the order of the structure's list, and are given only where an element's atoms differ by 0.05 e or more.", "A Bader charge is not an oxidation state: in a salt it's usually smaller, and in an alloy it also counts how the atoms share the space.", "Our own script averages the atoms' charges, and gives any maximum of the density on a bond between two like atoms of a non-metal or metalloid to those atoms.", "Electrons between the atoms, as in an electride, count as an atom's unless the density has a maximum there."], "caution": "The crystal's structure or ground state is in some doubt; see the notes after the results.", "values": {"mean_charges_e": {"Nb": 0.22, "V": 0.42, "Mo": -0.84}, "charges_of_unlike_sites_e": {"V1": 0.57, "V2": 0.34}, "mean_basin_volumes_Å3": {"Nb": 16.2, "V": 12.5, "Mo": 19.0}}, "structure": {"cell": {"a": 4.435, "c": 18.959}, "sites": [["Nb", "6c", 0, 0, 0.4267], ["V", "3a", 0, 0, 0], ["V", "6c", 0, 0, 0.146], ["Mo", "6c", 0, 0, 0.2838]], "relaxed_in": "r²SCAN", "starting_structure": "a calculated one from the Alexandria database"}, "ground_state": {"method": "r²SCAN", "program": "our DFT code", "energy_above_hull_meV_per_atom": 67, "magnetic_order": "antiferromagnetic", "kind_of_order_is_decided_in_this_method": false}, "notes_on_the_results": {"notes": ["The remaining notes are on the crystal's structure and ground state.", "The magnetic order is undecided, since the lowest states are too close to rank with confidence. DFT often gives a metal weak moments that the real one lacks, so this one's may not be real.", "In its magnetic order, a distortion strains the crystal by up to 1.3%, which is averaged out in the structure that is given."]}, "run_times": {"this_property": ["Our DFT code, r²SCAN single point with Bader charges (14 atoms, 432 k-points, spin-polarised): 76 s on 16 vCPUs (AMD EPYC)."]}}